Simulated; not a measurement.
{"material": "amorphous SiO₂/largely crystalline HfO₂ with an oxide layer of 50% Gd and 50% Y", "family": "dipole layers between amorphous silica and largely crystalline hafnia", "design": {"dopant": "Y", "codopant": "Gd", "share": 50}, "added_cations_1e14_per_cm2": {"Gd": 3.63, "Y": 3.63}, "method": "Learned potentials made this structure. NEP89 quenched the two films, and PET-MAD relaxed them, and then, with every mass set to 25 u, melted the middle of the stack at 5000 K, held it at 3200 K for 4.5 ps, cooled it to 1400 K in 9 ps and then to 100 K, and relaxed it. r²SCAN in VASP at 420 eV (PAW, Γ point, dipole correction) then relaxed it for up to 12 steps, towards 0.12 eV/Å. Atoms tagged 0 stayed where the potentials put them, and those tagged 2 moved as one body. A threshold shift is the vacuum step of a blank, which is the same stack with a layer of HfO₂, less this stack's. The learned potential is poor for open 4f shells, so it melted Y in place of Gd, and only the DFT relaxation tells the two apart. There Gd is trivalent, with its 4f electrons held in the core, so their levels are left out of the gap. Our DFT code has no PAW file of Eu, Gd or Yb with 4f in the core, so VASP calculated these cells. The undoped ones are our DFT code's.", "check_against_measurements": {"summary": "This method missed its check against measured shifts twice. At first, against the stack with no layer, only three of La, Al, Y, Mg and Sc had the right sign, where four were asked. The blank was brought in after that, and Ti, Ta, Sr and three lanthanides were tried, the last with Y standing in for them in the melt. Differences between layers were then 0.32 V off (root mean square), where 0.25 was allowed and predicting no change gives 0.44. Against the blank, ten of the 11 shifts were too negative, and two of the three measured as positive weren't reproduced. The most negative shift was about twice the largest reported for it, and for the four new elements with negative measured shifts, differences were no better than predicting none. So the check supports a large change's direction, and not its size. Most measured doses are unknown, and two values are inferred from abstracts. The other elements, and the gap, thickness and energy, are unchecked.", "properties": {"threshold shift": {"bar": "missed, with differences between layers 0.32 V off, where 0.25 was allowed and predicting no change gives 0.44, and two of three measured positive shifts not reproduced", "least_change_taken_as_resolved": "0.75 V"}}}, "limits": "There is no silicon channel, gate metal or fixed charge, and the layer was put at the interface by hand. The potentials have no explicit long-range electrostatics. PET-MAD's energies favour large dipoles more than r²SCAN's do, so it probably exaggerates differences between layers. The slab's free faces can set its gap. The melt's height is fixed by an assumed volume for each oxide, which the added thickness mostly repeats.", "zero_of_the_shifts": "The blank only adds HfO₂ to HfO₂, which should shift nothing, yet its vacuum step lies 0.26 ± 0.05 V from that of the stack with no layer, for an unknown cause. So the zero of these shifts is unsure by about that much, and those from the blank were mostly more negative than the measured ones.", "cells": 128, "threshold_shift_V": {"mean": -0.5, "standard_error": 0.072}, "added_thickness_angstrom": {"mean": 2.609, "standard_error": 0.026}, "slab_gap_r2SCAN_plus_HSE06_opening_eV": {"mean": 4.957, "standard_error": 0.046}, "energy_per_cation_from_crystalline_oxide_eV": {"mean": -0.08, "standard_error": 0.033}, "single_cells_shifts_V": [-0.16, -0.27, -1.25, -1.95, -0.54, -0.7, -0.24, -1.08, -0.17, -0.14, -1.57, 0.45, -0.58, -1.52, -0.85, 0.09, -1.14, -0.34, 0.62, -0.07, -0.24, -0.51, -1.56, -0.35, -1.58, -0.17, 0.19, -1.18, 0.26, -0.83, -0.6, -1.37, -0.5, -0.63, -0.15, -0.19, 1.23, -1.12, 0.92, -1.5, -0.17, 0.1, 0.14, -0.88, 0.36, 0.62, -0.71, 0.22, 0.74, -0.79, -2.14, 0.98, -0.83, -0.5, -0.78, -0.2, -0.82, -1.17, -0.51, 0.4, 0.61, -1.2, -0.67, -1.31, -1.62, -0.83, -2.26, -1.23, -1.18, 0.29, -0.16, 0.39, 0.75, -0.37, -1.45, -1.32, -0.58, -1.85, -2.1, -0.02, 0.08, -1.05, 0.69, -0.43, 0.26, -0.84, -0.86, -0.75, -0.66, -0.79, -0.87, -0.07, -2.13, -0.74, -1.06, -1.37, -0.85, -0.55, -0.4, -1.91, -1.17, -2.82, -0.13, 0.34, 0.12, 0.96, -0.63, -1.17, 1.1, -0.87, 0.03, -0.22, -0.27, 0.26, 1.18, 0.32, -0.01, -1.24, -1.23, -0.08, 0.2, 0.36, -1.4, 0.44, -1.11, -0.3, 1.18, -0.29], "report": "Means over 128 cells, each ± its standard error. Learned potentials melted, quenched and relaxed them, and r²SCAN relaxed their middles further.\nThreshold shift from the blank: −0.50 ± 0.07 V. Single cells scatter by 0.81 V, with quartiles of −1.11, −0.51 and +0.08 V.\nThat is a dipole of −0.18 ± 0.03 D for each added cation, counted positive where the hafnia's side is positive.\nFrom the stack with no layer, the shift would be −0.24 ± 0.08 V. The check against measurements didn't settle which zero is better.\nFormal ionic charges on the same atoms, with no electronic screening, would give −0.58 ± 0.32 V from the blank.\nMeasured with Gd alone, in other stacks: about −0.35 V from a cap of unknown dose, though +0.11 V without the gate's silicon overlayer (Caraveo-Frescas et al., Applied Physics Letters, 2012).\nMeasured with Y alone, in other stacks: −0.14 V for 0.1 nm of its oxide, and −0.22 V for 0.7 nm (Zheng et al., IEEE Transactions on Electron Devices, 2022).\nGd: effective coordination number 5.3, with Gd–O bonds of 2.29 Å. Of its oxygens, 43% also bind Si and 59% Hf. Its depths have a standard deviation of 2.0 Å.\nY: effective coordination number 5.2, with Y–O bonds of 2.26 Å. Of its oxygens, 45% also bind Si and 56% Hf. Its depths have a standard deviation of 2.0 Å.\nAgainst the stack with no layer, Si–O–Si bridges change by −2.6 ± 0.2 a cell, and oxygens on just one Si by +5.2 ± 0.4. Against the blank, whose HfO₂ itself opens about two bridges, they change by −0.5 ± 0.2 and +1.1 ± 0.4.\nThickness added to the stack with no layer: +2.61 ± 0.03 Å. The melt was held 2.75 Å taller, by an assumed 37.9 Å³ for each added cation with its oxygen, so this thickness mostly repeats an input.\nGap of the whole slab: 4.96 ± 0.05 eV, against 5.09 in the blank. It is r²SCAN's mean of 3.93 eV, plus the 1.03 eV that HSE06 adds in 4 of the cells.\nIn r²SCAN the highest filled state lies 93% on O, with 32% in the two unmelted outer layers. In r²SCAN the lowest empty state lies 58% on Hf, 23% on O, 7% on Gd, 7% on Si, with 59% in the two unmelted outer layers. A state's shares are of its weight inside VASP's PAW spheres, and another division would give other shares.\nEnergy to take in a cation from Gd₂O₃ (space group 206, relaxed in r²SCAN in VASP) and Y₂O₃ (space group 206, relaxed in r²SCAN in VASP): −0.08 ± 0.03 eV. It includes what the fast quench leaves in the glass.\nThe learned potential is poor for open 4f shells, so it melted Y in place of Gd, and only the DFT relaxation tells the two apart. The undoped ones are our DFT code's.\nr²SCAN's root mean square force on the melted atoms was 0.28 eV/Å before it relaxed them. The largest force left in a cell has a median of 0.16 eV/Å, and is at most 1.33.", "run_times": ["melt and quench of 2 cells with the learned potential PET-MAD, 64 runs (164 atoms): 1,919 to 4,267 s each on 4 vCPUs (AMD EPYC, Intel Xeon).", "r²SCAN relaxation in VASP, 128 runs (164 atoms): 941 to 3,904 s each on 16 vCPUs (AMD EPYC, Intel Xeon).", "HSE06 single point in VASP, 4 runs (164 atoms): 1,253 to 2,311 s each on 16 vCPUs (AMD EPYC, Intel Xeon)."]}